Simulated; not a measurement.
{"property": "core-level binding energies and their shifts (XPS)", "surface": "Ir(111), with a quarter layer of O in fcc hollows (2×2)", "species": "PCl3 (phosphorus trichloride), after a reaction on the surface. It is split into Cl2P (bonded to the surface's Ir and O) and Cl (bonded to the surface's Ir). Within the adsorbate 1 P–Cl bond opened. Within the slab 2 Ir–O bonds opened.", "structure_from": "r²SCAN+rVV10 in our DFT code relaxed it, after a search with a learned potential. That search was for the whole adsorbate and met this product on the way, so other products may lie lower, and the barrier to it wasn't calculated. In that functional it lies at -3.54 eV from the clean slab and the free adsorbate.", "series": ["Core levels of the products of the adsorption of the compounds MCl3 on Ir(111), with a quarter layer of O in fcc hollows (2×2), changing the central atom M"], "slab": "The slab was cut from the bulk crystal, with 4 atomic layers. The lowest 2 are held at the bulk's places. Here its cell has 64 Ir, 4 O, P and 3 Cl in all, on 1.02 nm², which makes 0.98 of the added species per nm².", "definition": "A binding energy is the energy that takes one electron out of that atom's core shell, with the other electrons relaxed and the nuclei held, as in the main line of an X-ray photoelectron spectrum (XPS). It counts from the Fermi level. For a shift from a gas, the clean face's work function is added. A shift is this line less the other, so that a positive one is a higher binding energy. Its initial-state part is the change in the depth of the shell's Kohn–Sham level without a hole, and its final-state part is the rest, which is negative where the hole is better screened. Satellites, multiplets and vibrations are left out.", "method": "Plane-wave PAW DFT in VASP 6.6.1, in r²SCAN, RPBE and PBEsol, all on that one structure, with a cutoff of 450 eV, real-space projectors, Gaussian smearing of 0.15 eV, a shifted 3×3 mesh, and the Coulomb kernel cut off across the vacuum. The PAW files are Ir, O, P_GW and Cl_GW. Each energy is the difference of two self-consistent total energies, with and without the hole (ΔSCF). The hole is spherical and has no spin, and the rest of the core is frozen. The runs have no spin. The electron goes to the Fermi level. Our own classical correction, for a charge and its mirror image with the calculated dipole, takes out the repulsion of the hole's periodic images. Charges are Bader's, from critic2, and count the hole's own. They're only a rough guide to a shift, since a hole makes its atom's basin swell, and the border between two atoms of one element moves easily. So a species' gain of Bader electrons overstates what the hole draws from the slab, most of all where its atom is bonded to the surface. A bond here is a distance within about 0.4 Å of the sum of two covalent radii.", "scale": "The calculation gives only differences, so each functional is made to match one measured line of each element, which no shift depends on: P 2p3/2 at 137.04 eV in PH3 gas (our estimate from the 136.87 eV of Perry et al., 1974, on a later calibration); Cl 2p3/2 at 207.39 eV in HCl gas (as given by Beach, 1985); Ir 4f7/2 at 60.8 eV from the Fermi level in iridium (as given by the X-Ray Data Booklet); O 1s at 539.9 eV in H2O gas (as given by Ozaki et al., 2016).", "known_errors": "Our lab check was on faces of metals, clean and with atoms or small molecules. r²SCAN missed 19 measured shifts of the substrate's own top atoms by 0.07 eV on average, or 20% of their mean size (RPBE by 0.06 eV and PBEsol by 0.06 eV), and by 0.1 at most, and had the right sign in 15 of the 15 of 0.2 eV or more. It missed 34 binding energies by 0.20 eV on average, or 0.05% (RPBE by 0.26 eV and PBEsol by 0.27 eV), and by 0.7 at most. In a change of those from one species or surface to another it missed by 0.29 eV, or 23% of the changes' mean size. That met our own marks. It had no case like this one, with such a species on this sort of substrate, so these values' errors may be larger. On the molecules by which we chose the PAW files, r²SCAN's shifts differed on average from those of all-electron PySCF, whose whole core relaxes, by 0.25 eV for P (7%; 6 molecules; 0.10 eV in the final-state part alone), 0.09 eV for Cl (3%; 7 molecules; 0.03 eV in the final-state part alone) and 0.03 eV for O (2%; 8 molecules; 0.05 eV in the final-state part alone). No all-electron calculation has tested the frozen core of Ir. In tests on Al, Cu or Ru, a line moved by 0.02 eV on average and 0.07 at most with the holes twice as far apart, at the same coverage (6 holes, in PBEsol); by 0.01 eV on average and 0.02 at most with a finer k-mesh (6 holes, in PBEsol); by 0.04 eV on average and 0.14 at most with a cutoff of 600 eV and exact projectors (6 holes, in r²SCAN). At the top of a tall species the holes' distance moved one by 0.11 eV. No thicker slab of a metal was tested. No shift of a surface species from a free molecule was checked against measurements, and such a one also has the error of the face's vacuum level. The lines are for this coverage, and include the field of the species in the other cells. In three PBEsol tests outside metals, a quarter of the coverage moved a line by 0.14 to 0.37 eV, or 14 to 27% of the species' change to the vacuum level. A line also depends on its structure: bonds 0.02 Å shorter moved one molecule's Hf 4f by 0.22 eV.", "substrate": {"about": "Its own lines are of a hole in a supercell of 64 atoms of the bulk crystal, at the slab's calculated lattice. The scales' crystals have lattices of their own, so even a pure metal's line can differ a little from the one that sets its scale.", "binding_energy_eV": {"Ir 4f7/2": {"r²SCAN": 60.81, "RPBE": 60.81, "PBEsol": 60.81}}, "clean_face's_work_function_eV": {"r²SCAN": 5.71, "RPBE": 5.47, "PBEsol": 5.73}, "work_function_with_the_species_in_r²SCAN_eV": 5.67}, "lines": [{"line": "P 2p3/2", "atom": "P1", "which_is": "P in Cl2P, bonded to 2 Cl, and to O and Ir of the surface", "atoms_like_it_with_itself": 1, "bond_lengths_ang": {"Cl": [2.01, 2.18], "surface O": [1.53], "surface Ir": [2.23]}, "height_over_the_clean_face's_outermost_heavy_atom_ang": 0.9, "binding_energy_eV": {"r²SCAN": 131.91, "RPBE": 131.8, "PBEsol": 131.8}, "shifts": [{"from": "free PCl3's P bonded to 3 Cl", "eV": {"r²SCAN": -2.23, "RPBE": -2.36, "PBEsol": -2.19}, "initial-state_part_in_r²SCAN_eV": 0.78, "final-state_part_in_r²SCAN_eV": -3.01}], "in_r²SCAN": {"bader_charge_without_and_with_the_hole_e": [2.06, 1.34], "species'_gain_of_bader_electrons_with_the_hole": 1.2, "correction_for_the_hole's_images_already_included_eV": 0.0}}, {"line": "Cl 2p3/2", "atom": "Cl2", "which_is": "Cl, bonded to Ir of the surface", "atoms_like_it_with_itself": 1, "bond_lengths_ang": {"surface Ir": [2.3]}, "height_over_the_clean_face's_outermost_heavy_atom_ang": 1.1, "binding_energy_eV": {"r²SCAN": 196.87, "RPBE": 197.01, "PBEsol": 197.07}, "shifts": [{"from": "free PCl3's Cl bonded to P", "eV": {"r²SCAN": -3.81, "RPBE": -3.81, "PBEsol": -3.58}, "initial-state_part_in_r²SCAN_eV": -0.83, "final-state_part_in_r²SCAN_eV": -2.98}], "in_r²SCAN": {"bader_charge_without_and_with_the_hole_e": [-0.4, 0.05], "species'_gain_of_bader_electrons_with_the_hole": 0.62, "correction_for_the_hole's_images_already_included_eV": -0.01}}, {"line": "Cl 2p3/2", "atom": "Cl3", "which_is": "Cl in Cl2P, bonded to P, and to Ir of the surface", "atoms_like_it_with_itself": 1, "bond_lengths_ang": {"P": [2.18], "surface Ir": [2.45]}, "height_over_the_clean_face's_outermost_heavy_atom_ang": 1.2, "binding_energy_eV": {"r²SCAN": 198.87, "RPBE": 198.91, "PBEsol": 198.93}, "shifts": [{"from": "free PCl3's Cl bonded to P", "eV": {"r²SCAN": -1.81, "RPBE": -1.92, "PBEsol": -1.72}, "initial-state_part_in_r²SCAN_eV": 1.06, "final-state_part_in_r²SCAN_eV": -2.87}], "in_r²SCAN": {"bader_charge_without_and_with_the_hole_e": [-0.4, 0.05], "species'_gain_of_bader_electrons_with_the_hole": 0.69, "correction_for_the_hole's_images_already_included_eV": -0.01}}, {"line": "Cl 2p3/2", "atom": "Cl4", "which_is": "Cl in Cl2P, bonded to P", "atoms_like_it_with_itself": 1, "bond_lengths_ang": {"P": [2.01]}, "height_over_the_clean_face's_outermost_heavy_atom_ang": 2.7, "binding_energy_eV": {"r²SCAN": 199.02, "RPBE": 199.04, "PBEsol": 199.05}, "shifts": [{"from": "free PCl3's Cl bonded to P", "eV": {"r²SCAN": -1.66, "RPBE": -1.79, "PBEsol": -1.6}, "initial-state_part_in_r²SCAN_eV": 0.6, "final-state_part_in_r²SCAN_eV": -2.26}], "in_r²SCAN": {"bader_charge_without_and_with_the_hole_e": [-0.54, 0.04], "species'_gain_of_bader_electrons_with_the_hole": 0.74, "correction_for_the_hole's_images_already_included_eV": -0.06}}, {"line": "Ir 4f7/2", "atom": "Ir5", "which_is": "surface Ir bonded to 9 Ir, and to P of the species", "atoms_like_it_with_itself": 1, "bond_lengths_ang": {"Ir": "2.69 to 2.79", "species P": [2.23]}, "height_over_the_clean_face's_outermost_heavy_atom_ang": -1.1, "binding_energy_eV": {"r²SCAN": 60.71, "RPBE": 60.69, "PBEsol": 60.68}, "shifts": [{"from": "the substrate's own line", "eV": {"r²SCAN": -0.1, "RPBE": -0.12, "PBEsol": -0.13}, "initial-state_part_in_r²SCAN_eV": -0.31, "final-state_part_in_r²SCAN_eV": 0.21}], "in_r²SCAN": {"bader_charge_without_and_with_the_hole_e": [-0.12, -0.27], "correction_for_the_hole's_images_already_included_eV": 0.0}}, {"line": "O 1s", "atom": "O6", "which_is": "surface O bonded to Ir, and to P of the species", "atoms_like_it_with_itself": 1, "bond_lengths_ang": {"Ir": [2.16], "species P": [1.53]}, "height_over_the_clean_face's_outermost_heavy_atom_ang": 0.9, "binding_energy_eV": {"r²SCAN": 530.3, "RPBE": 530.33, "PBEsol": 530.48}, "in_r²SCAN": {"bader_charge_without_and_with_the_hole_e": [-1.3, -0.83], "correction_for_the_hole's_images_already_included_eV": -0.01}}, {"line": "Ir 4f7/2", "atom": "Ir7", "which_is": "surface Ir bonded to 9 Ir, and to Cl of the species", "atoms_like_it_with_itself": 2, "bond_lengths_ang": {"Ir": "2.68 to 2.78", "species Cl": [2.45]}, "height_over_the_clean_face's_outermost_heavy_atom_ang": -1.2, "binding_energy_eV": {"r²SCAN": 60.44, "RPBE": 60.44, "PBEsol": 60.46}, "shifts": [{"from": "the substrate's own line", "eV": {"r²SCAN": -0.37, "RPBE": -0.36, "PBEsol": -0.35}, "initial-state_part_in_r²SCAN_eV": -0.41, "final-state_part_in_r²SCAN_eV": 0.04}], "in_r²SCAN": {"bader_charge_without_and_with_the_hole_e": [0.06, -0.1], "range_of_the_like_atoms'_initial-state_shifts_from_this_one_eV": [0.0, 0.17], "correction_for_the_hole's_images_already_included_eV": 0.0}}], "agreement_of_the_functionals": {"shifts_whose_sign_they_agree_on": 5, "shifts_whose_sign_they_disagree_on": 0, "other_shifts_within_0.1_eV_of_zero_in_one_or_more": 1, "their_mean_span": "0.14 eV, or 8% of the shifts' mean size"}, "clean_face's_top_atoms'_binding_energies_in_r²SCAN_eV": ["O bonded to 3 Ir, 0.0 Å deep: 530.22", "Ir bonded to O and 9 Ir, 1.2 Å deep: 60.71", "Ir bonded to 9 Ir, 1.3 Å deep: 60.08", "Ir bonded to 12 Ir, 3.4 Å deep: 60.88"], "structure": {"about": "In Å, with z along the outward normal. The atoms with lines are numbered, and the rest of the species and the slab's nearest atoms follow.", "cell_ang": [[10.844, 0.0, 0.0], [-5.422, 9.391, 0.0], [0.0, 0.0, 21.0]], "atoms": ["P1 0.00 0.00 0.00", "Cl2 -3.61 -0.73 0.20", "Cl3 1.99 -0.85 0.32", "Cl4 -0.76 -0.41 1.81", "Ir5 -0.65 -0.72 -2.01", "O6 0.35 1.49 0.00", "Ir7 2.07 -0.72 -2.12", "Ir 0.69 1.69 -2.13", "Ir -3.36 -0.70 -2.08", "Ir 4.75 -0.78 -2.11", "Ir 2.04 -2.27 -4.33", "Ir 3.40 0.07 -4.32", "Ir 0.64 -3.08 -2.10", "Ir -1.97 -3.06 -2.10", "Ir 0.70 0.06 -4.31", "Ir 3.47 -3.05 -2.10", "Ir 3.38 1.69 -2.10", "Ir -0.66 -2.27 -4.30", "Ir -2.02 0.05 -4.29", "Ir -2.06 1.68 -2.18", "O 4.74 0.84 -0.88", "O 2.07 -3.84 -0.87", "O 7.45 -3.84 -0.86", "Ir -0.67 3.97 -2.17", "Ir 6.06 -3.05 -2.10", "Ir -4.71 1.69 -2.10"]}, "run_times": ["the ground state of a slab in VASP, in PBEsol and then RPBE and then r²SCAN (72 atoms): 2,534 s on 16 vCPUs (Intel Xeon).", "a core hole of a slab in VASP, in PBEsol and then RPBE and then r²SCAN, 7 runs (72 atoms): 1,635 to 3,151 s each on 16 vCPUs (AMD EPYC, Intel Xeon)."]}